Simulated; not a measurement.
{"series": "XPS shifts: pairs of H in oxygen vacancies in amorphous InGaZnO₄ (cooled at 3 K/ps)", "what_changes": "the site", "about": "These values are gathered from the members' own records, and the series may have further members that aren't given here. A pair of members is compared in the methods that have both. The methods disagree on it if two put it in opposite orders, each by more than any stated margin, and it's otherwise too close to tell if one is within that margin. Signs are counted likewise. A percentage is null where the mean size is within the margin. Agreement between methods doesn't show that they're right.", "quantities": [{"quantity": "the change from the perfect film in the mean initial-state shift of the O within 4 Å of the defect at charge 0, in eV", "methods_and_checks": ["Plane-wave PAW DFT in VASP 6.6.1, with the potentials In_d, Ga_d_GW, Zn, O and H, at 450 eV, in a periodic amorphous cell of about 72 metal atoms, made self-consistent at the one k-point (¼, ¼, ¼). Each run begins with a rough one in PBEsol, which in a charged cell gives a BRMIX warning, as it starts from neutral atoms. Every run is a single point at a structure that r²SCAN relaxed in our DFT code, in a cell that a learned potential had quenched. A defect's structure is a minimum from a search about one site. It needn't be the lowest there, nor its charge the stable one. The cell has one defect for about 100 O, and a uniform background cancels any charge. Its O are matched to the perfect film's by the least movement, which also names any vacant site, and a distance from the defect is from the nearest of that site and its H. r²SCAN and LAK are meta-GGAs, and HSE06 is a screened hybrid. A shift is a core electron's binding energy, as XPS sees it, less its element's mean in the perfect cell. An initial-state shift has no hole, and is that of the depth of r²SCAN's 1s level, for the metals too. A shift with the hole comes from the cost in total energy of taking an electron from one atom's O 1s, In 3d, Ga 2p or Zn 2p shell and out of the cell, while the valence electrons relax, without spin, and the atoms and the other core electrons are held. That cost less the 1s level's depth is set against its mean over eight O, or two atoms of that metal, drawn at random from the perfect cell, and the difference is added to the initial-state shift. A defect's cell is aligned with the perfect one on the levels of the half of the atoms that lie furthest from the defect. The atoms described are any hydroxyl's O, the nearest metal to any H on metal and, where electrons are trapped, the nearby metal or pair of metals whose spheres gain most s electrons in r²SCAN. Beside an H, those must also match the metals that hold the electrons in our DFT code. If that leaves no O or no metal, the most changed one is added, which is that within 4 Å whose 1s level the defect moves most, up or down. In, Ga and Zn count as bonded to O within 2.65, 2.35 and 2.5 Å, and to H within 2.45, 2.2 and 2.25, and H to O within 1.3. An initial-state shift can have the wrong sign beside a defect: in our first 450 or so defects, r²SCAN's hole added 0.4 to 1.0 eV at a hydroxyl, and took 0.3 to 1.0 eV from a metal with trapped electrons, 0.2 ± 0.1 from a hydride's metal and 0.1 ± 0.2 from an O beside a vacancy. Beside a charged defect that was alone, with no free carriers, the shifts would be roughly 0.2 eV higher for each positive charge and lower for each negative one, which can be 100% of them, and that isn't added. The few drawn atoms leave the zero of the shifts with a hole unsure by about 0.04 eV, or 8% of a shift of 0.5 eV. In five defects' cells, a cutoff of 600 eV or four k-points moved r²SCAN's shifts by at most 0.01 eV, or 2% of their mean size. Between gases, such shifts were within about 5% of those of PySCF with all electrons, though each metal had only two or three gases. No larger cell was tried, and no second code has repeated a film. Against hydroxyls' measured O 1s shifts in eight crystalline hydroxides and oxyhydroxides, r²SCAN's were 14% (0.16 eV) off on average, mostly too small, which passes our bar of 25%. LAK's and HSE06's were 12% off. In amorphous InGaZnO₄, ZnGa₂O₄ and ZnAl₂O₄, seven separations of O 1s from a metal's line, less the same in that metal's own oxide, were 92% (0.23 eV) off in r²SCAN, which misses that bar, though the sources themselves scatter by 0.1 to 0.3 eV. The shifts of metal–metal bonds in GaSe and InSe had the right sign and were 33% too small, but are too few for a test. No shift at a vacancy or a hydride was checked."], "members": [{"member": "cell 1, site 100", "note": "Its form leaves a lasting rearrangement of the film.", "r²SCAN": -0.13}, {"member": "cell 2, site 92", "r²SCAN": -0.02}, {"member": "cell 3, site 72", "r²SCAN": -0.06}, {"member": "cell 4, site 88", "r²SCAN": -0.01}, {"member": "cell 5, site 91", "r²SCAN": -0.11}, {"member": "cell 6, site 88", "r²SCAN": 0.05}, {"member": "cell 7, site 114", "r²SCAN": 0.15}, {"member": "cell 8, site 93", "r²SCAN": 0.08}]}, {"quantity": "the change from the perfect film in the number of the cell's O with an initial-state shift of over +0.8 eV at charge 0", "methods_and_checks": ["Plane-wave PAW DFT in VASP 6.6.1, with the potentials In_d, Ga_d_GW, Zn, O and H, at 450 eV, in a periodic amorphous cell of about 72 metal atoms, made self-consistent at the one k-point (¼, ¼, ¼). Each run begins with a rough one in PBEsol, which in a charged cell gives a BRMIX warning, as it starts from neutral atoms. Every run is a single point at a structure that r²SCAN relaxed in our DFT code, in a cell that a learned potential had quenched. A defect's structure is a minimum from a search about one site. It needn't be the lowest there, nor its charge the stable one. The cell has one defect for about 100 O, and a uniform background cancels any charge. Its O are matched to the perfect film's by the least movement, which also names any vacant site, and a distance from the defect is from the nearest of that site and its H. r²SCAN and LAK are meta-GGAs, and HSE06 is a screened hybrid. A shift is a core electron's binding energy, as XPS sees it, less its element's mean in the perfect cell. An initial-state shift has no hole, and is that of the depth of r²SCAN's 1s level, for the metals too. A shift with the hole comes from the cost in total energy of taking an electron from one atom's O 1s, In 3d, Ga 2p or Zn 2p shell and out of the cell, while the valence electrons relax, without spin, and the atoms and the other core electrons are held. That cost less the 1s level's depth is set against its mean over eight O, or two atoms of that metal, drawn at random from the perfect cell, and the difference is added to the initial-state shift. A defect's cell is aligned with the perfect one on the levels of the half of the atoms that lie furthest from the defect. The atoms described are any hydroxyl's O, the nearest metal to any H on metal and, where electrons are trapped, the nearby metal or pair of metals whose spheres gain most s electrons in r²SCAN. Beside an H, those must also match the metals that hold the electrons in our DFT code. If that leaves no O or no metal, the most changed one is added, which is that within 4 Å whose 1s level the defect moves most, up or down. In, Ga and Zn count as bonded to O within 2.65, 2.35 and 2.5 Å, and to H within 2.45, 2.2 and 2.25, and H to O within 1.3. An initial-state shift can have the wrong sign beside a defect: in our first 450 or so defects, r²SCAN's hole added 0.4 to 1.0 eV at a hydroxyl, and took 0.3 to 1.0 eV from a metal with trapped electrons, 0.2 ± 0.1 from a hydride's metal and 0.1 ± 0.2 from an O beside a vacancy. Beside a charged defect that was alone, with no free carriers, the shifts would be roughly 0.2 eV higher for each positive charge and lower for each negative one, which can be 100% of them, and that isn't added. The few drawn atoms leave the zero of the shifts with a hole unsure by about 0.04 eV, or 8% of a shift of 0.5 eV. In five defects' cells, a cutoff of 600 eV or four k-points moved r²SCAN's shifts by at most 0.01 eV, or 2% of their mean size. Between gases, such shifts were within about 5% of those of PySCF with all electrons, though each metal had only two or three gases. No larger cell was tried, and no second code has repeated a film. Against hydroxyls' measured O 1s shifts in eight crystalline hydroxides and oxyhydroxides, r²SCAN's were 14% (0.16 eV) off on average, mostly too small, which passes our bar of 25%. LAK's and HSE06's were 12% off. In amorphous InGaZnO₄, ZnGa₂O₄ and ZnAl₂O₄, seven separations of O 1s from a metal's line, less the same in that metal's own oxide, were 92% (0.23 eV) off in r²SCAN, which misses that bar, though the sources themselves scatter by 0.1 to 0.3 eV. The shifts of metal–metal bonds in GaSe and InSe had the right sign and were 33% too small, but are too few for a test. No shift at a vacancy or a hydride was checked."], "members": [{"member": "cell 1, site 100", "note": "Its form leaves a lasting rearrangement of the film.", "r²SCAN": -1.0}, {"member": "cell 2, site 92", "r²SCAN": -1.0}, {"member": "cell 3, site 72", "r²SCAN": 0.0}, {"member": "cell 4, site 88", "r²SCAN": 0.0}, {"member": "cell 5, site 91", "r²SCAN": 0.0}, {"member": "cell 6, site 88", "r²SCAN": -1.0}, {"member": "cell 7, site 114", "r²SCAN": 0.0}, {"member": "cell 8, site 93", "r²SCAN": 1.0}]}, {"quantity": "the change from the perfect film in the mean initial-state shift of the O other than a hydroxyl's within 4 Å of the defect at charge +2, in eV", "methods_and_checks": ["Plane-wave PAW DFT in VASP 6.6.1, with the potentials In_d, Ga_d_GW, Zn, O and H, at 450 eV, in a periodic amorphous cell of about 72 metal atoms, made self-consistent at the one k-point (¼, ¼, ¼). Each run begins with a rough one in PBEsol, which in a charged cell gives a BRMIX warning, as it starts from neutral atoms. Every run is a single point at a structure that r²SCAN relaxed in our DFT code, in a cell that a learned potential had quenched. A defect's structure is a minimum from a search about one site. It needn't be the lowest there, nor its charge the stable one. The cell has one defect for about 100 O, and a uniform background cancels any charge. Its O are matched to the perfect film's by the least movement, which also names any vacant site, and a distance from the defect is from the nearest of that site and its H. r²SCAN and LAK are meta-GGAs, and HSE06 is a screened hybrid. A shift is a core electron's binding energy, as XPS sees it, less its element's mean in the perfect cell. An initial-state shift has no hole, and is that of the depth of r²SCAN's 1s level, for the metals too. A shift with the hole comes from the cost in total energy of taking an electron from one atom's O 1s, In 3d, Ga 2p or Zn 2p shell and out of the cell, while the valence electrons relax, without spin, and the atoms and the other core electrons are held. That cost less the 1s level's depth is set against its mean over eight O, or two atoms of that metal, drawn at random from the perfect cell, and the difference is added to the initial-state shift. A defect's cell is aligned with the perfect one on the levels of the half of the atoms that lie furthest from the defect. The atoms described are any hydroxyl's O, the nearest metal to any H on metal and, where electrons are trapped, the nearby metal or pair of metals whose spheres gain most s electrons in r²SCAN. Beside an H, those must also match the metals that hold the electrons in our DFT code. If that leaves no O or no metal, the most changed one is added, which is that within 4 Å whose 1s level the defect moves most, up or down. In, Ga and Zn count as bonded to O within 2.65, 2.35 and 2.5 Å, and to H within 2.45, 2.2 and 2.25, and H to O within 1.3. An initial-state shift can have the wrong sign beside a defect: in our first 450 or so defects, r²SCAN's hole added 0.4 to 1.0 eV at a hydroxyl, and took 0.3 to 1.0 eV from a metal with trapped electrons, 0.2 ± 0.1 from a hydride's metal and 0.1 ± 0.2 from an O beside a vacancy. Beside a charged defect that was alone, with no free carriers, the shifts would be roughly 0.2 eV higher for each positive charge and lower for each negative one, which can be 100% of them, and that isn't added. The few drawn atoms leave the zero of the shifts with a hole unsure by about 0.04 eV, or 8% of a shift of 0.5 eV. In five defects' cells, a cutoff of 600 eV or four k-points moved r²SCAN's shifts by at most 0.01 eV, or 2% of their mean size. Between gases, such shifts were within about 5% of those of PySCF with all electrons, though each metal had only two or three gases. No larger cell was tried, and no second code has repeated a film. Against hydroxyls' measured O 1s shifts in eight crystalline hydroxides and oxyhydroxides, r²SCAN's were 14% (0.16 eV) off on average, mostly too small, which passes our bar of 25%. LAK's and HSE06's were 12% off. In amorphous InGaZnO₄, ZnGa₂O₄ and ZnAl₂O₄, seven separations of O 1s from a metal's line, less the same in that metal's own oxide, were 92% (0.23 eV) off in r²SCAN, which misses that bar, though the sources themselves scatter by 0.1 to 0.3 eV. The shifts of metal–metal bonds in GaSe and InSe had the right sign and were 33% too small, but are too few for a test. No shift at a vacancy or a hydride was checked."], "members": [{"member": "cell 1, site 100", "note": "Its form leaves a lasting rearrangement of the film.", "r²SCAN": 0.02}, {"member": "cell 2, site 92", "r²SCAN": 0.18}, {"member": "cell 3, site 72", "note": "Its form leaves a lasting rearrangement of the film.", "r²SCAN": 0.16}, {"member": "cell 4, site 88", "r²SCAN": 0.11}, {"member": "cell 5, site 91", "r²SCAN": 0.14}, {"member": "cell 6, site 88", "r²SCAN": 0.23}, {"member": "cell 7, site 114", "r²SCAN": 0.24}, {"member": "cell 8, site 93", "r²SCAN": 0.21}]}, {"quantity": "the change from the perfect film in the number of the cell's O other than a hydroxyl's with an initial-state shift of over +0.8 eV at charge +2", "methods_and_checks": ["Plane-wave PAW DFT in VASP 6.6.1, with the potentials In_d, Ga_d_GW, Zn, O and H, at 450 eV, in a periodic amorphous cell of about 72 metal atoms, made self-consistent at the one k-point (¼, ¼, ¼). Each run begins with a rough one in PBEsol, which in a charged cell gives a BRMIX warning, as it starts from neutral atoms. Every run is a single point at a structure that r²SCAN relaxed in our DFT code, in a cell that a learned potential had quenched. A defect's structure is a minimum from a search about one site. It needn't be the lowest there, nor its charge the stable one. The cell has one defect for about 100 O, and a uniform background cancels any charge. Its O are matched to the perfect film's by the least movement, which also names any vacant site, and a distance from the defect is from the nearest of that site and its H. r²SCAN and LAK are meta-GGAs, and HSE06 is a screened hybrid. A shift is a core electron's binding energy, as XPS sees it, less its element's mean in the perfect cell. An initial-state shift has no hole, and is that of the depth of r²SCAN's 1s level, for the metals too. A shift with the hole comes from the cost in total energy of taking an electron from one atom's O 1s, In 3d, Ga 2p or Zn 2p shell and out of the cell, while the valence electrons relax, without spin, and the atoms and the other core electrons are held. That cost less the 1s level's depth is set against its mean over eight O, or two atoms of that metal, drawn at random from the perfect cell, and the difference is added to the initial-state shift. A defect's cell is aligned with the perfect one on the levels of the half of the atoms that lie furthest from the defect. The atoms described are any hydroxyl's O, the nearest metal to any H on metal and, where electrons are trapped, the nearby metal or pair of metals whose spheres gain most s electrons in r²SCAN. Beside an H, those must also match the metals that hold the electrons in our DFT code. If that leaves no O or no metal, the most changed one is added, which is that within 4 Å whose 1s level the defect moves most, up or down. In, Ga and Zn count as bonded to O within 2.65, 2.35 and 2.5 Å, and to H within 2.45, 2.2 and 2.25, and H to O within 1.3. An initial-state shift can have the wrong sign beside a defect: in our first 450 or so defects, r²SCAN's hole added 0.4 to 1.0 eV at a hydroxyl, and took 0.3 to 1.0 eV from a metal with trapped electrons, 0.2 ± 0.1 from a hydride's metal and 0.1 ± 0.2 from an O beside a vacancy. Beside a charged defect that was alone, with no free carriers, the shifts would be roughly 0.2 eV higher for each positive charge and lower for each negative one, which can be 100% of them, and that isn't added. The few drawn atoms leave the zero of the shifts with a hole unsure by about 0.04 eV, or 8% of a shift of 0.5 eV. In five defects' cells, a cutoff of 600 eV or four k-points moved r²SCAN's shifts by at most 0.01 eV, or 2% of their mean size. Between gases, such shifts were within about 5% of those of PySCF with all electrons, though each metal had only two or three gases. No larger cell was tried, and no second code has repeated a film. Against hydroxyls' measured O 1s shifts in eight crystalline hydroxides and oxyhydroxides, r²SCAN's were 14% (0.16 eV) off on average, mostly too small, which passes our bar of 25%. LAK's and HSE06's were 12% off. In amorphous InGaZnO₄, ZnGa₂O₄ and ZnAl₂O₄, seven separations of O 1s from a metal's line, less the same in that metal's own oxide, were 92% (0.23 eV) off in r²SCAN, which misses that bar, though the sources themselves scatter by 0.1 to 0.3 eV. The shifts of metal–metal bonds in GaSe and InSe had the right sign and were 33% too small, but are too few for a test. No shift at a vacancy or a hydride was checked."], "members": [{"member": "cell 1, site 100", "note": "Its form leaves a lasting rearrangement of the film.", "r²SCAN": -1.0}, {"member": "cell 2, site 92", "r²SCAN": -2.0}, {"member": "cell 3, site 72", "note": "Its form leaves a lasting rearrangement of the film.", "r²SCAN": 0.0}, {"member": "cell 4, site 88", "r²SCAN": 1.0}, {"member": "cell 5, site 91", "r²SCAN": 1.0}, {"member": "cell 6, site 88", "r²SCAN": 0.0}, {"member": "cell 7, site 114", "r²SCAN": 0.0}, {"member": "cell 8, site 93", "r²SCAN": 3.0}]}, {"quantity": "the Ga 2p shift of the nearest metal to an H on metal at charge 0, with the hole, in eV", "methods_and_checks": ["Plane-wave PAW DFT in VASP 6.6.1, with the potentials In_d, Ga_d_GW, Zn, O and H, at 450 eV, in a periodic amorphous cell of about 72 metal atoms, made self-consistent at the one k-point (¼, ¼, ¼). Each run begins with a rough one in PBEsol, which in a charged cell gives a BRMIX warning, as it starts from neutral atoms. Every run is a single point at a structure that r²SCAN relaxed in our DFT code, in a cell that a learned potential had quenched. A defect's structure is a minimum from a search about one site. It needn't be the lowest there, nor its charge the stable one. The cell has one defect for about 100 O, and a uniform background cancels any charge. Its O are matched to the perfect film's by the least movement, which also names any vacant site, and a distance from the defect is from the nearest of that site and its H. r²SCAN and LAK are meta-GGAs, and HSE06 is a screened hybrid. A shift is a core electron's binding energy, as XPS sees it, less its element's mean in the perfect cell. An initial-state shift has no hole, and is that of the depth of r²SCAN's 1s level, for the metals too. A shift with the hole comes from the cost in total energy of taking an electron from one atom's O 1s, In 3d, Ga 2p or Zn 2p shell and out of the cell, while the valence electrons relax, without spin, and the atoms and the other core electrons are held. That cost less the 1s level's depth is set against its mean over eight O, or two atoms of that metal, drawn at random from the perfect cell, and the difference is added to the initial-state shift. A defect's cell is aligned with the perfect one on the levels of the half of the atoms that lie furthest from the defect. The atoms described are any hydroxyl's O, the nearest metal to any H on metal and, where electrons are trapped, the nearby metal or pair of metals whose spheres gain most s electrons in r²SCAN. Beside an H, those must also match the metals that hold the electrons in our DFT code. If that leaves no O or no metal, the most changed one is added, which is that within 4 Å whose 1s level the defect moves most, up or down. In, Ga and Zn count as bonded to O within 2.65, 2.35 and 2.5 Å, and to H within 2.45, 2.2 and 2.25, and H to O within 1.3. An initial-state shift can have the wrong sign beside a defect: in our first 450 or so defects, r²SCAN's hole added 0.4 to 1.0 eV at a hydroxyl, and took 0.3 to 1.0 eV from a metal with trapped electrons, 0.2 ± 0.1 from a hydride's metal and 0.1 ± 0.2 from an O beside a vacancy. Beside a charged defect that was alone, with no free carriers, the shifts would be roughly 0.2 eV higher for each positive charge and lower for each negative one, which can be 100% of them, and that isn't added. The few drawn atoms leave the zero of the shifts with a hole unsure by about 0.04 eV, or 8% of a shift of 0.5 eV. In five defects' cells, a cutoff of 600 eV or four k-points moved r²SCAN's shifts by at most 0.01 eV, or 2% of their mean size. Between gases, such shifts were within about 5% of those of PySCF with all electrons, though each metal had only two or three gases. No larger cell was tried, and no second code has repeated a film. Against hydroxyls' measured O 1s shifts in eight crystalline hydroxides and oxyhydroxides, r²SCAN's were 14% (0.16 eV) off on average, mostly too small, which passes our bar of 25%. LAK's and HSE06's were 12% off. In amorphous InGaZnO₄, ZnGa₂O₄ and ZnAl₂O₄, seven separations of O 1s from a metal's line, less the same in that metal's own oxide, were 92% (0.23 eV) off in r²SCAN, which misses that bar, though the sources themselves scatter by 0.1 to 0.3 eV. The shifts of metal–metal bonds in GaSe and InSe had the right sign and were 33% too small, but are too few for a test. No shift at a vacancy or a hydride was checked."], "members": [{"member": "cell 1, site 100, Ga 45 (4 O and 1 H)", "note": "Its form leaves a lasting rearrangement of the film.", "r²SCAN": -0.03, "LAK": 0.0, "HSE06": -0.02}, {"member": "cell 2, site 92, Ga 25 (3 O and 1 H)", "r²SCAN": -0.03, "LAK": -0.02, "HSE06": -0.04}, {"member": "cell 3, site 72, Ga 43 (3 O and 1 H)", "r²SCAN": -0.04, "LAK": -0.04, "HSE06": -0.03}, {"member": "cell 4, site 88, Ga 47 (3 O and 1 H)", "r²SCAN": 0.22, "LAK": 0.2, "HSE06": 0.22}, {"member": "cell 8, site 93, Ga 41 (3 O and 2 H)", "r²SCAN": -0.21, "LAK": -0.25, "HSE06": -0.19}], "agreement": {"margin": 0.05, "all methods": {"on_each_member's_sign": {"agree": 2, "disagree": 0, "too_close_to_tell": 3}, "on_each_pair's_order": {"agree": 7, "disagree": 0, "too_close_to_tell": 3}}, "LAK against r²SCAN": {"on_each_member's_sign": {"agree": 2, "disagree": 0, "too_close_to_tell": 3}, "on_each_pair's_order": {"agree": 7, "disagree": 0, "too_close_to_tell": 3}, "mean_difference": -0.004, "mean_absolute_difference_as_percent_of_the_mean_size": 18.9, "mean_absolute_difference_in_changes_between_members_as_percent_of_their_mean_size": 19.5}, "HSE06 against r²SCAN": {"on_each_member's_sign": {"agree": 2, "disagree": 0, "too_close_to_tell": 3}, "on_each_pair's_order": {"agree": 7, "disagree": 0, "too_close_to_tell": 3}, "mean_difference": 0.006, "mean_absolute_difference_as_percent_of_the_mean_size": 9.4, "mean_absolute_difference_in_changes_between_members_as_percent_of_their_mean_size": 8.0}}}, {"quantity": "the Ga 2p shift of the nearest metal to an H on metal at charge +2, with the hole, in eV", "methods_and_checks": ["Plane-wave PAW DFT in VASP 6.6.1, with the potentials In_d, Ga_d_GW, Zn, O and H, at 450 eV, in a periodic amorphous cell of about 72 metal atoms, made self-consistent at the one k-point (¼, ¼, ¼). Each run begins with a rough one in PBEsol, which in a charged cell gives a BRMIX warning, as it starts from neutral atoms. Every run is a single point at a structure that r²SCAN relaxed in our DFT code, in a cell that a learned potential had quenched. A defect's structure is a minimum from a search about one site. It needn't be the lowest there, nor its charge the stable one. The cell has one defect for about 100 O, and a uniform background cancels any charge. Its O are matched to the perfect film's by the least movement, which also names any vacant site, and a distance from the defect is from the nearest of that site and its H. r²SCAN and LAK are meta-GGAs, and HSE06 is a screened hybrid. A shift is a core electron's binding energy, as XPS sees it, less its element's mean in the perfect cell. An initial-state shift has no hole, and is that of the depth of r²SCAN's 1s level, for the metals too. A shift with the hole comes from the cost in total energy of taking an electron from one atom's O 1s, In 3d, Ga 2p or Zn 2p shell and out of the cell, while the valence electrons relax, without spin, and the atoms and the other core electrons are held. That cost less the 1s level's depth is set against its mean over eight O, or two atoms of that metal, drawn at random from the perfect cell, and the difference is added to the initial-state shift. A defect's cell is aligned with the perfect one on the levels of the half of the atoms that lie furthest from the defect. The atoms described are any hydroxyl's O, the nearest metal to any H on metal and, where electrons are trapped, the nearby metal or pair of metals whose spheres gain most s electrons in r²SCAN. Beside an H, those must also match the metals that hold the electrons in our DFT code. If that leaves no O or no metal, the most changed one is added, which is that within 4 Å whose 1s level the defect moves most, up or down. In, Ga and Zn count as bonded to O within 2.65, 2.35 and 2.5 Å, and to H within 2.45, 2.2 and 2.25, and H to O within 1.3. An initial-state shift can have the wrong sign beside a defect: in our first 450 or so defects, r²SCAN's hole added 0.4 to 1.0 eV at a hydroxyl, and took 0.3 to 1.0 eV from a metal with trapped electrons, 0.2 ± 0.1 from a hydride's metal and 0.1 ± 0.2 from an O beside a vacancy. Beside a charged defect that was alone, with no free carriers, the shifts would be roughly 0.2 eV higher for each positive charge and lower for each negative one, which can be 100% of them, and that isn't added. The few drawn atoms leave the zero of the shifts with a hole unsure by about 0.04 eV, or 8% of a shift of 0.5 eV. In five defects' cells, a cutoff of 600 eV or four k-points moved r²SCAN's shifts by at most 0.01 eV, or 2% of their mean size. Between gases, such shifts were within about 5% of those of PySCF with all electrons, though each metal had only two or three gases. No larger cell was tried, and no second code has repeated a film. Against hydroxyls' measured O 1s shifts in eight crystalline hydroxides and oxyhydroxides, r²SCAN's were 14% (0.16 eV) off on average, mostly too small, which passes our bar of 25%. LAK's and HSE06's were 12% off. In amorphous InGaZnO₄, ZnGa₂O₄ and ZnAl₂O₄, seven separations of O 1s from a metal's line, less the same in that metal's own oxide, were 92% (0.23 eV) off in r²SCAN, which misses that bar, though the sources themselves scatter by 0.1 to 0.3 eV. The shifts of metal–metal bonds in GaSe and InSe had the right sign and were 33% too small, but are too few for a test. No shift at a vacancy or a hydride was checked."], "members": [{"member": "cell 1, site 100, Ga 45 (4 O and 1 H)", "note": "Its form leaves a lasting rearrangement of the film.", "r²SCAN": 0.1, "LAK": 0.12, "HSE06": 0.11}, {"member": "cell 3, site 72, Ga 43 (3 O and 1 H)", "note": "Its form leaves a lasting rearrangement of the film.", "r²SCAN": -0.05, "LAK": -0.04, "HSE06": -0.04}, {"member": "cell 4, site 88, Ga 47 (3 O and 1 H)", "r²SCAN": 0.21, "LAK": 0.19, "HSE06": 0.22}, {"member": "cell 5, site 91, Ga 33 (3 O and 1 H)", "r²SCAN": 0.36, "LAK": 0.38, "HSE06": 0.4}, {"member": "cell 8, site 93, Ga 41 (3 O and 1 H)", "r²SCAN": 0.45, "LAK": 0.44, "HSE06": 0.5}], "agreement": {"margin": 0.05, "all methods": {"on_each_member's_sign": {"agree": 4, "disagree": 0, "too_close_to_tell": 1}, "on_each_pair's_order": {"agree": 10, "disagree": 0}}, "LAK against r²SCAN": {"on_each_member's_sign": {"agree": 4, "disagree": 0, "too_close_to_tell": 1}, "on_each_pair's_order": {"agree": 10, "disagree": 0}, "mean_difference": 0.004, "mean_absolute_difference_as_percent_of_the_mean_size": 6.8, "mean_absolute_difference_in_changes_between_members_as_percent_of_their_mean_size": 8.7}, "HSE06 against r²SCAN": {"on_each_member's_sign": {"agree": 4, "disagree": 0, "too_close_to_tell": 1}, "on_each_pair's_order": {"agree": 10, "disagree": 0}, "mean_difference": 0.024, "mean_absolute_difference_as_percent_of_the_mean_size": 10.3, "mean_absolute_difference_in_changes_between_members_as_percent_of_their_mean_size": 8.7}}}, {"quantity": "the In 3d shift of the nearest metal to an H on metal at charge 0, with the hole, in eV", "methods_and_checks": ["Plane-wave PAW DFT in VASP 6.6.1, with the potentials In_d, Ga_d_GW, Zn, O and H, at 450 eV, in a periodic amorphous cell of about 72 metal atoms, made self-consistent at the one k-point (¼, ¼, ¼). Each run begins with a rough one in PBEsol, which in a charged cell gives a BRMIX warning, as it starts from neutral atoms. Every run is a single point at a structure that r²SCAN relaxed in our DFT code, in a cell that a learned potential had quenched. A defect's structure is a minimum from a search about one site. It needn't be the lowest there, nor its charge the stable one. The cell has one defect for about 100 O, and a uniform background cancels any charge. Its O are matched to the perfect film's by the least movement, which also names any vacant site, and a distance from the defect is from the nearest of that site and its H. r²SCAN and LAK are meta-GGAs, and HSE06 is a screened hybrid. A shift is a core electron's binding energy, as XPS sees it, less its element's mean in the perfect cell. An initial-state shift has no hole, and is that of the depth of r²SCAN's 1s level, for the metals too. A shift with the hole comes from the cost in total energy of taking an electron from one atom's O 1s, In 3d, Ga 2p or Zn 2p shell and out of the cell, while the valence electrons relax, without spin, and the atoms and the other core electrons are held. That cost less the 1s level's depth is set against its mean over eight O, or two atoms of that metal, drawn at random from the perfect cell, and the difference is added to the initial-state shift. A defect's cell is aligned with the perfect one on the levels of the half of the atoms that lie furthest from the defect. The atoms described are any hydroxyl's O, the nearest metal to any H on metal and, where electrons are trapped, the nearby metal or pair of metals whose spheres gain most s electrons in r²SCAN. Beside an H, those must also match the metals that hold the electrons in our DFT code. If that leaves no O or no metal, the most changed one is added, which is that within 4 Å whose 1s level the defect moves most, up or down. In, Ga and Zn count as bonded to O within 2.65, 2.35 and 2.5 Å, and to H within 2.45, 2.2 and 2.25, and H to O within 1.3. An initial-state shift can have the wrong sign beside a defect: in our first 450 or so defects, r²SCAN's hole added 0.4 to 1.0 eV at a hydroxyl, and took 0.3 to 1.0 eV from a metal with trapped electrons, 0.2 ± 0.1 from a hydride's metal and 0.1 ± 0.2 from an O beside a vacancy. Beside a charged defect that was alone, with no free carriers, the shifts would be roughly 0.2 eV higher for each positive charge and lower for each negative one, which can be 100% of them, and that isn't added. The few drawn atoms leave the zero of the shifts with a hole unsure by about 0.04 eV, or 8% of a shift of 0.5 eV. In five defects' cells, a cutoff of 600 eV or four k-points moved r²SCAN's shifts by at most 0.01 eV, or 2% of their mean size. Between gases, such shifts were within about 5% of those of PySCF with all electrons, though each metal had only two or three gases. No larger cell was tried, and no second code has repeated a film. Against hydroxyls' measured O 1s shifts in eight crystalline hydroxides and oxyhydroxides, r²SCAN's were 14% (0.16 eV) off on average, mostly too small, which passes our bar of 25%. LAK's and HSE06's were 12% off. In amorphous InGaZnO₄, ZnGa₂O₄ and ZnAl₂O₄, seven separations of O 1s from a metal's line, less the same in that metal's own oxide, were 92% (0.23 eV) off in r²SCAN, which misses that bar, though the sources themselves scatter by 0.1 to 0.3 eV. The shifts of metal–metal bonds in GaSe and InSe had the right sign and were 33% too small, but are too few for a test. No shift at a vacancy or a hydride was checked."], "members": [{"member": "cell 1, site 100, In 6 (4 O and 1 H)", "note": "Its form leaves a lasting rearrangement of the film.", "r²SCAN": -0.18, "LAK": -0.19, "HSE06": -0.18}, {"member": "cell 2, site 92, In 23 (3 O and 1 H)", "r²SCAN": 0.48, "LAK": 0.48, "HSE06": 0.51}, {"member": "cell 3, site 72, In 15 (4 O and 1 H)", "r²SCAN": -0.04, "LAK": -0.04, "HSE06": -0.05}, {"member": "cell 5, site 91, In 12 (4 O and 1 H)", "r²SCAN": 0.0, "LAK": -0.01, "HSE06": 0.01}, {"member": "cell 6, site 88, In 10 (5 O and 1 H)", "r²SCAN": 0.48, "LAK": 0.52, "HSE06": 0.47}, {"member": "cell 6, site 88, In 4 (4 O and 1 H)", "r²SCAN": -0.08, "LAK": -0.08, "HSE06": -0.1}, {"member": "cell 7, site 114, In 19 (5 O and 1 H)", "r²SCAN": -0.33, "LAK": -0.31, "HSE06": -0.32}], "agreement": {"margin": 0.05, "all methods": {"on_each_member's_sign": {"agree": 5, "disagree": 0, "too_close_to_tell": 2}, "on_each_pair's_order": {"agree": 18, "disagree": 0, "too_close_to_tell": 3}}, "LAK against r²SCAN": {"on_each_member's_sign": {"agree": 5, "disagree": 0, "too_close_to_tell": 2}, "on_each_pair's_order": {"agree": 18, "disagree": 0, "too_close_to_tell": 3}, "mean_difference": 0.00571, "mean_absolute_difference_as_percent_of_the_mean_size": 5.0, "mean_absolute_difference_in_changes_between_members_as_percent_of_their_mean_size": 5.5}, "HSE06 against r²SCAN": {"on_each_member's_sign": {"agree": 5, "disagree": 0, "too_close_to_tell": 2}, "on_each_pair's_order": {"agree": 18, "disagree": 0, "too_close_to_tell": 3}, "mean_difference": 0.00143, "mean_absolute_difference_as_percent_of_the_mean_size": 5.7, "mean_absolute_difference_in_changes_between_members_as_percent_of_their_mean_size": 5.5}}}, {"quantity": "the O 1s shift of the most changed O within 4 Å at charge 0, with the hole, in eV", "methods_and_checks": ["Plane-wave PAW DFT in VASP 6.6.1, with the potentials In_d, Ga_d_GW, Zn, O and H, at 450 eV, in a periodic amorphous cell of about 72 metal atoms, made self-consistent at the one k-point (¼, ¼, ¼). Each run begins with a rough one in PBEsol, which in a charged cell gives a BRMIX warning, as it starts from neutral atoms. Every run is a single point at a structure that r²SCAN relaxed in our DFT code, in a cell that a learned potential had quenched. A defect's structure is a minimum from a search about one site. It needn't be the lowest there, nor its charge the stable one. The cell has one defect for about 100 O, and a uniform background cancels any charge. Its O are matched to the perfect film's by the least movement, which also names any vacant site, and a distance from the defect is from the nearest of that site and its H. r²SCAN and LAK are meta-GGAs, and HSE06 is a screened hybrid. A shift is a core electron's binding energy, as XPS sees it, less its element's mean in the perfect cell. An initial-state shift has no hole, and is that of the depth of r²SCAN's 1s level, for the metals too. A shift with the hole comes from the cost in total energy of taking an electron from one atom's O 1s, In 3d, Ga 2p or Zn 2p shell and out of the cell, while the valence electrons relax, without spin, and the atoms and the other core electrons are held. That cost less the 1s level's depth is set against its mean over eight O, or two atoms of that metal, drawn at random from the perfect cell, and the difference is added to the initial-state shift. A defect's cell is aligned with the perfect one on the levels of the half of the atoms that lie furthest from the defect. The atoms described are any hydroxyl's O, the nearest metal to any H on metal and, where electrons are trapped, the nearby metal or pair of metals whose spheres gain most s electrons in r²SCAN. Beside an H, those must also match the metals that hold the electrons in our DFT code. If that leaves no O or no metal, the most changed one is added, which is that within 4 Å whose 1s level the defect moves most, up or down. In, Ga and Zn count as bonded to O within 2.65, 2.35 and 2.5 Å, and to H within 2.45, 2.2 and 2.25, and H to O within 1.3. An initial-state shift can have the wrong sign beside a defect: in our first 450 or so defects, r²SCAN's hole added 0.4 to 1.0 eV at a hydroxyl, and took 0.3 to 1.0 eV from a metal with trapped electrons, 0.2 ± 0.1 from a hydride's metal and 0.1 ± 0.2 from an O beside a vacancy. Beside a charged defect that was alone, with no free carriers, the shifts would be roughly 0.2 eV higher for each positive charge and lower for each negative one, which can be 100% of them, and that isn't added. The few drawn atoms leave the zero of the shifts with a hole unsure by about 0.04 eV, or 8% of a shift of 0.5 eV. In five defects' cells, a cutoff of 600 eV or four k-points moved r²SCAN's shifts by at most 0.01 eV, or 2% of their mean size. Between gases, such shifts were within about 5% of those of PySCF with all electrons, though each metal had only two or three gases. No larger cell was tried, and no second code has repeated a film. Against hydroxyls' measured O 1s shifts in eight crystalline hydroxides and oxyhydroxides, r²SCAN's were 14% (0.16 eV) off on average, mostly too small, which passes our bar of 25%. LAK's and HSE06's were 12% off. In amorphous InGaZnO₄, ZnGa₂O₄ and ZnAl₂O₄, seven separations of O 1s from a metal's line, less the same in that metal's own oxide, were 92% (0.23 eV) off in r²SCAN, which misses that bar, though the sources themselves scatter by 0.1 to 0.3 eV. The shifts of metal–metal bonds in GaSe and InSe had the right sign and were 33% too small, but are too few for a test. No shift at a vacancy or a hydride was checked."], "members": [{"member": "cell 1, site 100, O 137 (In3Ga)", "note": "Its form leaves a lasting rearrangement of the film.", "r²SCAN": 0.2, "LAK": 0.22, "HSE06": 0.25}, {"member": "cell 2, site 92, O 107 (InGa2)", "r²SCAN": -0.06, "LAK": -0.07, "HSE06": -0.06}, {"member": "cell 3, site 72, O 125 (In3)", "r²SCAN": -0.35, "LAK": -0.35, "HSE06": -0.33}, {"member": "cell 4, site 88, O 137 (In2Zn)", "r²SCAN": -0.68, "LAK": -0.68, "HSE06": -0.69}, {"member": "cell 5, site 91, O 123 (InZn3)", "r²SCAN": -0.58, "LAK": -0.62, "HSE06": -0.63}, {"member": "cell 6, site 88, O 145 (In2Ga2)", "r²SCAN": 0.25, "LAK": 0.29, "HSE06": 0.26}, {"member": "cell 7, site 114, O 101 (In2Ga)", "r²SCAN": -0.21, "LAK": -0.18, "HSE06": -0.21}, {"member": "cell 8, site 93, O 122 (In2Zn)", "r²SCAN": 0.08, "LAK": 0.1, "HSE06": 0.11}], "agreement": {"margin": 0.05, "all methods": {"on_each_member's_sign": {"agree": 8, "disagree": 0}, "on_each_pair's_order": {"agree": 27, "disagree": 0, "too_close_to_tell": 1}}, "LAK against r²SCAN": {"on_each_member's_sign": {"agree": 8, "disagree": 0}, "on_each_pair's_order": {"agree": 27, "disagree": 0, "too_close_to_tell": 1}, "mean_difference": 0.0075, "mean_absolute_difference_as_percent_of_the_mean_size": 6.6, "mean_absolute_difference_in_changes_between_members_as_percent_of_their_mean_size": 7.1}, "HSE06 against r²SCAN": {"on_each_member's_sign": {"agree": 8, "disagree": 0}, "on_each_pair's_order": {"agree": 27, "disagree": 0, "too_close_to_tell": 1}, "mean_difference": 0.00625, "mean_absolute_difference_as_percent_of_the_mean_size": 7.1, "mean_absolute_difference_in_changes_between_members_as_percent_of_their_mean_size": 8.2}}}, {"quantity": "the O 1s shift of a hydroxyl's O at charge +2, with the hole, in eV", "methods_and_checks": ["Plane-wave PAW DFT in VASP 6.6.1, with the potentials In_d, Ga_d_GW, Zn, O and H, at 450 eV, in a periodic amorphous cell of about 72 metal atoms, made self-consistent at the one k-point (¼, ¼, ¼). Each run begins with a rough one in PBEsol, which in a charged cell gives a BRMIX warning, as it starts from neutral atoms. Every run is a single point at a structure that r²SCAN relaxed in our DFT code, in a cell that a learned potential had quenched. A defect's structure is a minimum from a search about one site. It needn't be the lowest there, nor its charge the stable one. The cell has one defect for about 100 O, and a uniform background cancels any charge. Its O are matched to the perfect film's by the least movement, which also names any vacant site, and a distance from the defect is from the nearest of that site and its H. r²SCAN and LAK are meta-GGAs, and HSE06 is a screened hybrid. A shift is a core electron's binding energy, as XPS sees it, less its element's mean in the perfect cell. An initial-state shift has no hole, and is that of the depth of r²SCAN's 1s level, for the metals too. A shift with the hole comes from the cost in total energy of taking an electron from one atom's O 1s, In 3d, Ga 2p or Zn 2p shell and out of the cell, while the valence electrons relax, without spin, and the atoms and the other core electrons are held. That cost less the 1s level's depth is set against its mean over eight O, or two atoms of that metal, drawn at random from the perfect cell, and the difference is added to the initial-state shift. A defect's cell is aligned with the perfect one on the levels of the half of the atoms that lie furthest from the defect. The atoms described are any hydroxyl's O, the nearest metal to any H on metal and, where electrons are trapped, the nearby metal or pair of metals whose spheres gain most s electrons in r²SCAN. Beside an H, those must also match the metals that hold the electrons in our DFT code. If that leaves no O or no metal, the most changed one is added, which is that within 4 Å whose 1s level the defect moves most, up or down. In, Ga and Zn count as bonded to O within 2.65, 2.35 and 2.5 Å, and to H within 2.45, 2.2 and 2.25, and H to O within 1.3. An initial-state shift can have the wrong sign beside a defect: in our first 450 or so defects, r²SCAN's hole added 0.4 to 1.0 eV at a hydroxyl, and took 0.3 to 1.0 eV from a metal with trapped electrons, 0.2 ± 0.1 from a hydride's metal and 0.1 ± 0.2 from an O beside a vacancy. Beside a charged defect that was alone, with no free carriers, the shifts would be roughly 0.2 eV higher for each positive charge and lower for each negative one, which can be 100% of them, and that isn't added. The few drawn atoms leave the zero of the shifts with a hole unsure by about 0.04 eV, or 8% of a shift of 0.5 eV. In five defects' cells, a cutoff of 600 eV or four k-points moved r²SCAN's shifts by at most 0.01 eV, or 2% of their mean size. Between gases, such shifts were within about 5% of those of PySCF with all electrons, though each metal had only two or three gases. No larger cell was tried, and no second code has repeated a film. Against hydroxyls' measured O 1s shifts in eight crystalline hydroxides and oxyhydroxides, r²SCAN's were 14% (0.16 eV) off on average, mostly too small, which passes our bar of 25%. LAK's and HSE06's were 12% off. In amorphous InGaZnO₄, ZnGa₂O₄ and ZnAl₂O₄, seven separations of O 1s from a metal's line, less the same in that metal's own oxide, were 92% (0.23 eV) off in r²SCAN, which misses that bar, though the sources themselves scatter by 0.1 to 0.3 eV. The shifts of metal–metal bonds in GaSe and InSe had the right sign and were 33% too small, but are too few for a test. No shift at a vacancy or a hydride was checked."], "members": [{"member": "cell 1, site 100, O 99 (InZn2)", "note": "Its form leaves a lasting rearrangement of the film.", "r²SCAN": 1.27, "LAK": 1.38, "HSE06": 1.29}, {"member": "cell 2, site 92, O 149 (In3)", "r²SCAN": 1.74, "LAK": 1.88, "HSE06": 1.76}, {"member": "cell 3, site 72, O 118 (InZn)", "note": "Its form leaves a lasting rearrangement of the film.", "r²SCAN": 0.65, "LAK": 0.73, "HSE06": 0.63}, {"member": "cell 4, site 88, O 132 (In2Zn)", "r²SCAN": 1.94, "LAK": 2.06, "HSE06": 1.97}, {"member": "cell 5, site 91, O 141 (Zn2)", "r²SCAN": 1.13, "LAK": 1.25, "HSE06": 1.12}, {"member": "cell 6, site 88, O 163 (GaZn2)", "r²SCAN": 1.4, "LAK": 1.5, "HSE06": 1.43}, {"member": "cell 7, site 114, O 82 (InGa)", "r²SCAN": 1.16, "LAK": 1.3, "HSE06": 1.17}, {"member": "cell 8, site 93, O 83 (In2Ga)", "r²SCAN": 1.95, "LAK": 2.11, "HSE06": 1.97}], "agreement": {"margin": 0.05, "all methods": {"on_each_member's_sign": {"agree": 8, "disagree": 0}, "on_each_pair's_order": {"agree": 26, "disagree": 0, "too_close_to_tell": 2}}, "LAK against r²SCAN": {"on_each_member's_sign": {"agree": 8, "disagree": 0}, "on_each_pair's_order": {"agree": 26, "disagree": 0, "too_close_to_tell": 2}, "mean_difference": 0.121, "mean_absolute_difference_as_percent_of_the_mean_size": 8.6, "mean_absolute_difference_in_changes_between_members_as_percent_of_their_mean_size": 5.7}, "HSE06 against r²SCAN": {"on_each_member's_sign": {"agree": 8, "disagree": 0}, "on_each_pair's_order": {"agree": 26, "disagree": 0, "too_close_to_tell": 2}, "mean_difference": 0.0125, "mean_absolute_difference_as_percent_of_the_mean_size": 1.4, "mean_absolute_difference_in_changes_between_members_as_percent_of_their_mean_size": 3.9}}}, {"quantity": "the In 3d shift of the nearest metal to an H on metal at charge +2, with the hole, in eV", "methods_and_checks": ["Plane-wave PAW DFT in VASP 6.6.1, with the potentials In_d, Ga_d_GW, Zn, O and H, at 450 eV, in a periodic amorphous cell of about 72 metal atoms, made self-consistent at the one k-point (¼, ¼, ¼). Each run begins with a rough one in PBEsol, which in a charged cell gives a BRMIX warning, as it starts from neutral atoms. Every run is a single point at a structure that r²SCAN relaxed in our DFT code, in a cell that a learned potential had quenched. A defect's structure is a minimum from a search about one site. It needn't be the lowest there, nor its charge the stable one. The cell has one defect for about 100 O, and a uniform background cancels any charge. Its O are matched to the perfect film's by the least movement, which also names any vacant site, and a distance from the defect is from the nearest of that site and its H. r²SCAN and LAK are meta-GGAs, and HSE06 is a screened hybrid. A shift is a core electron's binding energy, as XPS sees it, less its element's mean in the perfect cell. An initial-state shift has no hole, and is that of the depth of r²SCAN's 1s level, for the metals too. A shift with the hole comes from the cost in total energy of taking an electron from one atom's O 1s, In 3d, Ga 2p or Zn 2p shell and out of the cell, while the valence electrons relax, without spin, and the atoms and the other core electrons are held. That cost less the 1s level's depth is set against its mean over eight O, or two atoms of that metal, drawn at random from the perfect cell, and the difference is added to the initial-state shift. A defect's cell is aligned with the perfect one on the levels of the half of the atoms that lie furthest from the defect. The atoms described are any hydroxyl's O, the nearest metal to any H on metal and, where electrons are trapped, the nearby metal or pair of metals whose spheres gain most s electrons in r²SCAN. Beside an H, those must also match the metals that hold the electrons in our DFT code. If that leaves no O or no metal, the most changed one is added, which is that within 4 Å whose 1s level the defect moves most, up or down. In, Ga and Zn count as bonded to O within 2.65, 2.35 and 2.5 Å, and to H within 2.45, 2.2 and 2.25, and H to O within 1.3. An initial-state shift can have the wrong sign beside a defect: in our first 450 or so defects, r²SCAN's hole added 0.4 to 1.0 eV at a hydroxyl, and took 0.3 to 1.0 eV from a metal with trapped electrons, 0.2 ± 0.1 from a hydride's metal and 0.1 ± 0.2 from an O beside a vacancy. Beside a charged defect that was alone, with no free carriers, the shifts would be roughly 0.2 eV higher for each positive charge and lower for each negative one, which can be 100% of them, and that isn't added. The few drawn atoms leave the zero of the shifts with a hole unsure by about 0.04 eV, or 8% of a shift of 0.5 eV. In five defects' cells, a cutoff of 600 eV or four k-points moved r²SCAN's shifts by at most 0.01 eV, or 2% of their mean size. Between gases, such shifts were within about 5% of those of PySCF with all electrons, though each metal had only two or three gases. No larger cell was tried, and no second code has repeated a film. Against hydroxyls' measured O 1s shifts in eight crystalline hydroxides and oxyhydroxides, r²SCAN's were 14% (0.16 eV) off on average, mostly too small, which passes our bar of 25%. LAK's and HSE06's were 12% off. In amorphous InGaZnO₄, ZnGa₂O₄ and ZnAl₂O₄, seven separations of O 1s from a metal's line, less the same in that metal's own oxide, were 92% (0.23 eV) off in r²SCAN, which misses that bar, though the sources themselves scatter by 0.1 to 0.3 eV. The shifts of metal–metal bonds in GaSe and InSe had the right sign and were 33% too small, but are too few for a test. No shift at a vacancy or a hydride was checked."], "members": [{"member": "cell 2, site 92, In 23 (3 O and 1 H)", "r²SCAN": 0.4, "LAK": 0.39, "HSE06": 0.42}, {"member": "cell 6, site 88, In 10 (5 O and 1 H)", "r²SCAN": 0.57, "LAK": 0.6, "HSE06": 0.57}, {"member": "cell 7, site 114, In 4 (5 O and 1 H)", "r²SCAN": 0.13, "LAK": 0.16, "HSE06": 0.15}], "agreement": {"margin": 0.05, "all methods": {"on_each_member's_sign": {"agree": 3, "disagree": 0}, "on_each_pair's_order": {"agree": 3, "disagree": 0}}, "LAK against r²SCAN": {"on_each_member's_sign": {"agree": 3, "disagree": 0}, "on_each_pair's_order": {"agree": 3, "disagree": 0}, "mean_difference": 0.0167, "mean_absolute_difference_as_percent_of_the_mean_size": 6.4, "mean_absolute_difference_in_changes_between_members_as_percent_of_their_mean_size": 9.1}, "HSE06 against r²SCAN": {"on_each_member's_sign": {"agree": 3, "disagree": 0}, "on_each_pair's_order": {"agree": 3, "disagree": 0}, "mean_difference": 0.0133, "mean_absolute_difference_as_percent_of_the_mean_size": 3.6, "mean_absolute_difference_in_changes_between_members_as_percent_of_their_mean_size": 4.5}}}, {"quantity": "the Zn 2p shift of the nearest metal to an H on metal at charge 0, with the hole, in eV", "methods_and_checks": ["Plane-wave PAW DFT in VASP 6.6.1, with the potentials In_d, Ga_d_GW, Zn, O and H, at 450 eV, in a periodic amorphous cell of about 72 metal atoms, made self-consistent at the one k-point (¼, ¼, ¼). Each run begins with a rough one in PBEsol, which in a charged cell gives a BRMIX warning, as it starts from neutral atoms. Every run is a single point at a structure that r²SCAN relaxed in our DFT code, in a cell that a learned potential had quenched. A defect's structure is a minimum from a search about one site. It needn't be the lowest there, nor its charge the stable one. The cell has one defect for about 100 O, and a uniform background cancels any charge. Its O are matched to the perfect film's by the least movement, which also names any vacant site, and a distance from the defect is from the nearest of that site and its H. r²SCAN and LAK are meta-GGAs, and HSE06 is a screened hybrid. A shift is a core electron's binding energy, as XPS sees it, less its element's mean in the perfect cell. An initial-state shift has no hole, and is that of the depth of r²SCAN's 1s level, for the metals too. A shift with the hole comes from the cost in total energy of taking an electron from one atom's O 1s, In 3d, Ga 2p or Zn 2p shell and out of the cell, while the valence electrons relax, without spin, and the atoms and the other core electrons are held. That cost less the 1s level's depth is set against its mean over eight O, or two atoms of that metal, drawn at random from the perfect cell, and the difference is added to the initial-state shift. A defect's cell is aligned with the perfect one on the levels of the half of the atoms that lie furthest from the defect. The atoms described are any hydroxyl's O, the nearest metal to any H on metal and, where electrons are trapped, the nearby metal or pair of metals whose spheres gain most s electrons in r²SCAN. Beside an H, those must also match the metals that hold the electrons in our DFT code. If that leaves no O or no metal, the most changed one is added, which is that within 4 Å whose 1s level the defect moves most, up or down. In, Ga and Zn count as bonded to O within 2.65, 2.35 and 2.5 Å, and to H within 2.45, 2.2 and 2.25, and H to O within 1.3. An initial-state shift can have the wrong sign beside a defect: in our first 450 or so defects, r²SCAN's hole added 0.4 to 1.0 eV at a hydroxyl, and took 0.3 to 1.0 eV from a metal with trapped electrons, 0.2 ± 0.1 from a hydride's metal and 0.1 ± 0.2 from an O beside a vacancy. Beside a charged defect that was alone, with no free carriers, the shifts would be roughly 0.2 eV higher for each positive charge and lower for each negative one, which can be 100% of them, and that isn't added. The few drawn atoms leave the zero of the shifts with a hole unsure by about 0.04 eV, or 8% of a shift of 0.5 eV. In five defects' cells, a cutoff of 600 eV or four k-points moved r²SCAN's shifts by at most 0.01 eV, or 2% of their mean size. Between gases, such shifts were within about 5% of those of PySCF with all electrons, though each metal had only two or three gases. No larger cell was tried, and no second code has repeated a film. Against hydroxyls' measured O 1s shifts in eight crystalline hydroxides and oxyhydroxides, r²SCAN's were 14% (0.16 eV) off on average, mostly too small, which passes our bar of 25%. LAK's and HSE06's were 12% off. In amorphous InGaZnO₄, ZnGa₂O₄ and ZnAl₂O₄, seven separations of O 1s from a metal's line, less the same in that metal's own oxide, were 92% (0.23 eV) off in r²SCAN, which misses that bar, though the sources themselves scatter by 0.1 to 0.3 eV. The shifts of metal–metal bonds in GaSe and InSe had the right sign and were 33% too small, but are too few for a test. No shift at a vacancy or a hydride was checked."], "members": [{"member": "cell 4, site 88, Zn 62 (4 O and 1 H)", "r²SCAN": -0.07, "LAK": -0.07, "HSE06": -0.15}, {"member": "cell 5, site 91, Zn 49 (3 O and 1 H)", "r²SCAN": 0.07, "LAK": 0.05, "HSE06": 0.07}, {"member": "cell 7, site 114, Zn 51 (3 O and 1 H)", "r²SCAN": 0.19, "LAK": 0.18, "HSE06": 0.15}, {"member": "cell 8, site 93, Zn 61 (3 O and 1 H)", "r²SCAN": 0.2, "LAK": 0.13, "HSE06": 0.18}], "agreement": {"margin": 0.05, "all methods": {"on_each_member's_sign": {"agree": 3, "disagree": 0, "too_close_to_tell": 1}, "on_each_pair's_order": {"agree": 5, "disagree": 0, "too_close_to_tell": 1}}, "LAK against r²SCAN": {"on_each_member's_sign": {"agree": 3, "disagree": 0, "too_close_to_tell": 1}, "on_each_pair's_order": {"agree": 5, "disagree": 0, "too_close_to_tell": 1}, "mean_difference": -0.025, "mean_absolute_difference_as_percent_of_the_mean_size": 18.9, "mean_absolute_difference_in_changes_between_members_as_percent_of_their_mean_size": 23.7}, "HSE06 against r²SCAN": {"on_each_member's_sign": {"agree": 4, "disagree": 0}, "on_each_pair's_order": {"agree": 5, "disagree": 0, "too_close_to_tell": 1}, "mean_difference": -0.035, "mean_absolute_difference_as_percent_of_the_mean_size": 26.4, "mean_absolute_difference_in_changes_between_members_as_percent_of_their_mean_size": 28.0}}}]}